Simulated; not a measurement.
{"formula": "Mn2FeC", "space_group": "P2_1/c", "property": "plasma frequency and Fermi velocity", "method": {"name": "r²SCAN", "program": "The DFT code and BoltzTraP2 26.3.1", "known_error": "In our tests on 28 metals, its plasma frequencies missed the measured ones by 13% in the median and were mostly too high, most of all in the magnets Fe and FeSn, at 1.7 and 2.6 times the measured."}, "notes": ["BoltzTraP2 interpolated the bands from 917 irreducible k-points. The sums over the Fermi surface are at 300 K, without spin–orbit coupling. The plasma frequency is Drude's, unscreened. All electrons are taken to have one mean free path λ, which isn't calculated. Correlations that make electrons heavier are left out.", "These are the figures of the magnetic order that is given, and can change much with that order.", "The remaining notes are on the crystal's structure and ground state.", "r²SCAN puts the magnetic metals Cr, Fe and Co too low in energy beside many of their compounds, so one that has been made can seem unstable, most of all where that element is among its competing phases.", "A non-collinear magnetic order, of which none was calculated, may be lower.", "r²SCAN can give a metal moments that are too large, or that the real one lacks, and can choose the wrong order."], "values": {"plasma_frequency_eV": 2.17, "rms_fermi_velocity_1e5_m_per_s": 2.0, "resistivity_times_mean_free_path_1e-16_ohm_m2": 22.9, "lowest_plasma_frequency_eV": 1.88, "highest_plasma_frequency_eV": 2.47, "resistivity_times_mean_free_path_along_best_axis_1e-16_ohm_m2": 17.9, "resistivity_times_mean_free_path_along_worst_axis_1e-16_ohm_m2": 30.1, "spin_polarisation_of_current_percent": 29}, "structure": {"cell": {"a": 4.642, "b": 5.137, "c": 8.28, "beta": 123.3}, "sites": [["Mn", "4e", 0.1124, 0.1917, 0.4435], ["Mn", "4e", 0.2535, 0.6733, 0.4207], ["Fe", "4e", 0.431, 0.0465, 0.2541], ["C", "4e", 0.1845, 0.1261, 0.7336]], "relaxed_in": "r²SCAN", "starting_structure": "a calculated one from the Open Quantum Materials Database"}, "ground_state": {"method": "r²SCAN", "program": "dft", "energy_above_hull_meV_per_atom": 121, "magnetic_order": "ferrimagnetic"}, "notes_on_the_results": {"notes": ["The plasma frequency is 2.47 eV along b, 2.10 at 5° from c and 1.88 at 5° from the normal to the bc plane, with a root mean square of 2.17.", "The resistivity times λ is 17.9 × 10⁻¹⁶ Ω m² along b, 23.7 at 14° from c and 30.1 at 14° from the normal to the bc plane, with a harmonic mean of 22.9.", "The mean plasma frequency is 1.74 eV for the majority spin and 1.29 eV for the minority spin, which add in squares. In these sums the two spins have 0.24 and 0.22 states per eV and atom, with root-mean-square velocities of 2.23 and 1.72 × 10⁵ m/s. With one relaxation time, the current's spin polarisation is 29%, in favour of the majority spin.", "The remaining notes are on the crystal's structure and ground state.", "The crystal's relaxation began in space group Pnma with 16 atoms in the primitive cell, and didn't keep that symmetry."]}, "run_times": {"this_property": ["r²SCAN single point with band energies, 7 runs (16 atoms, 560 k-points, spin-polarised): from 44 s (bands at 306 k-points) to 80 s (bands at 320 k-points) on 16 vCPUs, summing to 6.6 min.", "BoltzTraP2, band interpolation and Boltzmann transport, 3 runs (16 atoms): from 4 s (17 bands, 136 irreducible k-points) to 9 s (16 bands, 917 irreducible k-points) on 4 vCPUs (AMD EPYC), summing to 18 s.", "Together these used 1.8 vCPU-hours."]}}